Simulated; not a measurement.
{"reaction": "Ag(hfac)(CO) → Ag(hfac) + CO", "what": "Loss of CO from carbonyl(hexafluoroacetylacetonato)silver as a neutral molecule, in the gas", "ligands": {"hfac": "hexafluoroacetylacetonato", "CO": "carbonyl"}, "about": "Each species is calculated as one uncharged molecule in vacuum, in its lowest form found, whatever its form in a real solid, liquid or vapour. Molecules are chosen to fill series, and some have never been made.", "series": ["Loss of L from Ag(hfac)L as a neutral molecule, in the gas"], "method": {"program": "The DFT code, in Gaussian basis sets, with all electrons and scalar relativity (X2C).", "structures": "Shapes, conformers and spins were searched with the learned potential OrbMol-v2. The lowest few of each spin were then relaxed in PBE0-D3(BJ), which also gave the harmonic vibrations. That used x2c-TZVPPall on C and H, and the energies' basis on other atoms.", "energies": "Single points on those structures, each with a search for lower electronic states, in x2c-TZVPPall (quadruple zeta from K on) with added diffuse functions, and with no counterpoise correction. Open shells are unrestricted, and so is a singlet where that lowers it. Each species has the spin that is lowest in ωB97M-V, which is the main method. ωB97M(2) is a double hybrid. Its second-order term can fail badly for a partly filled d shell, above all in the first row.", "CCSD(T)": "On restricted Hartree–Fock orbitals, in x2c-TZVPPall, plus MP2's change on going to x2c-QZVPPall with added diffuse functions. Hf to Hg instead have cc-pwCVTZ-PP and cc-pwCVQZ-PP, with core potentials. The valence is correlated, with any shells just under it, and the rest is frozen. It isn't extrapolated to a complete basis.", "thermal_terms": "An ideal gas at 1 bar, of rigid rotors with PBE0-D3(BJ)'s unscaled harmonic vibrations. The entropy of modes under about 100 cm⁻¹ is damped by Grimme's formula. Only one conformer counts, so entropies and free energies of floppy molecules are rough. All the methods share these terms, and the spin–orbit shift.", "charges_and_bond_orders": "Intrinsic charges and spin populations come from the DFT code's own form of intrinsic atomic orbitals, and bond orders are Wiberg–Mayer indices in similar orbitals.", "spin_orbit_coupling": "Its shift is that of self-consistent two-component PBE0, in a triple-zeta basis with spin–orbit core potentials on heavy atoms. A light degenerate radical has its first-order lowering instead, and a free F, Cl or Br atom has its hydride's shift plus that lowering (an atom's from the DFT code's built-in PBE atom)."}, "check_against_measurements": "This reaction counts as unchecked, as the check had too few cases like it. On 25 measured binding enthalpies of neutral ligands (mostly CO on transition metals, and amines and ethers on group 13), ωB97M-V is off by a mean of 13 kJ/mol (12%), and misses the marks that were set beforehand.", "check_of_the_search": "Of 139 random reactions that were searched again, with 2.5 times the effort and other random starts, 0 of 263 species and 2 of 32 saddles came out over 4 kJ/mol lower. The largest fall in a barrier was 41 kJ/mol (13%). The reaction enthalpies moved by a mean of 0.1 kJ/mol (0.04%). That leaves out 1 whose repeat hadn't ended.", "products_less_reactants": {"enthalpy_at_298_K_kJ_per_mol": {"ωB97M-V": 84.8, "PBE0-D3(BJ)": 106.6, "r²SCAN-D4": 130.2, "ωB97M(2)": 99.0, "CCSD(T)": 95.7}, "agreement": "The 5 values agree on its sign. They span 45 kJ/mol, or 54% of ωB97M-V's.", "its_parts_kJ_per_mol": {"ωB97M-V electronic energy": 89.8, "spin–orbit shift": 0.5, "PBE0-D3(BJ) zero-point energy": -6.5, "heating to 298 K": 1.1}, "PBE0-D3(BJ)_entropy_at_298_K_J_per_mol_K": 145, "ωB97M-V_Gibbs_energy_at_1_bar_kJ_per_mol": {"298 K": 42, "500 K": 11, "700 K": -19}, "D3(BJ)_dispersion's_part_of_PBE0's_value_kJ_per_mol": 4.2}, "the_broken_bond_in_PBE0-D3(BJ)": {"ligand": "CO", "distances_Å": {"Ag–C": 1.986}, "bond_order": 0.61, "relaxed_force_constant_N_per_m": 161, "ligand's_intrinsic_charge_e": 0.01, "ligand's_Bader_charge_e": 0.03, "electronic_energy_to_part_the_unrelaxed_fragments_kJ_per_mol": 115, "their_relaxation_afterwards_kJ_per_mol": {"the rest": -3, "the ligand": 0}}, "ceilings_on_the_rate": {"method": "A rough ceiling, as no path was searched: the equilibrium constant, times the rate at which the two products would rejoin if every collision of hard spheres 5 Å across did so, and at most kT/h. A barrier to rejoining, a change of spin or the need to line up makes the real rate lower, perhaps by powers of ten. It's the forward rate alone, in the high-pressure limit, so a small molecule at a reactor's pressure can be far slower, and a surface far faster. The rates aren't checked against measurements, and an error of 10 kJ/mol changes one 8-fold at 300 °C. The methods share their entropies, whose error can be tenfold too, and isn't in the spread.", "200 °C": {"log10_of_the_rate_per_s": {"ωB97M-V": 8.2, "PBE0-D3(BJ)": 5.8, "r²SCAN-D4": 3.2, "ωB97M(2)": 6.7, "CCSD(T)": 7.0}, "spread_across_methods_in_powers_of_ten": 5.0, "in_ωB97M-V": {"set_by": "the products' parting", "ΔH_kJ_per_mol": 83, "log10_of_the_prefactor_of_exp(−ΔH/RT)_per_s": 17.4}}, "300 °C": {"log10_of_the_rate_per_s": {"ωB97M-V": 9.8, "PBE0-D3(BJ)": 7.9, "r²SCAN-D4": 5.7, "ωB97M(2)": 8.5, "CCSD(T)": 8.8}, "spread_across_methods_in_powers_of_ten": 4.1, "in_ωB97M-V": {"set_by": "the products' parting", "ΔH_kJ_per_mol": 82, "log10_of_the_prefactor_of_exp(−ΔH/RT)_per_s": 17.3}}, "400 °C": {"log10_of_the_rate_per_s": {"ωB97M-V": 11.0, "PBE0-D3(BJ)": 9.3, "r²SCAN-D4": 7.4, "ωB97M(2)": 9.9, "CCSD(T)": 10.1}, "spread_across_methods_in_powers_of_ten": 3.5, "in_ωB97M-V": {"set_by": "the products' parting", "ΔH_kJ_per_mol": 81, "log10_of_the_prefactor_of_exp(−ΔH/RT)_per_s": 17.3}}}, "species": [{"species": "Ag(hfac)(CO)", "name": "carbonyl(hexafluoroacetylacetonato)silver", "formula": "C6HAgF6O3", "spin": "singlet", "starts_relaxed": {"by the learned potential": 40, "by DFT, until clearly higher": 3}, "in_PBE0-D3(BJ)": {"bonds_to_the_centre": [{"ligand": "hfac", "count": 1, "binds": "by 2 of its 2 possible donor atoms", "distances_Å": {"Ag–O": [2.185, 2.186]}, "sum_of_those_bonds'_orders": 0.36, "ligand's_intrinsic_charge_e": -0.78}, {"ligand": "CO", "count": 1, "distances_Å": {"Ag–C": 1.986}, "bond_order": 0.61, "relaxed_force_constant_N_per_m": 161, "ligand's_intrinsic_charge_e": 0.01}], "angles_degrees": {"C–Ag–O": [138], "O–Ag–O": [84]}, "centre's_charge_e": {"intrinsic": 0.77, "Bader": 0.72}, "dipole_moment_D": 4.53, "highest_filled_level_eV": -7.48, "orbital_gap_eV": 4.98, "zero_point_energy_kJ_per_mol": 194.3, "entropy_at_298_K_J_per_mol_K": 542, "strongest_harmonic_infrared_bands_[cm⁻¹,km/mol]": [[1192, 503], [1234, 472], [1281, 416], [1716, 530], [2241, 633]], "atoms_Å": "Ag 0.000 0.000 0.000; F -2.340 -2.372 4.378; C -1.988 -2.538 3.101; F -3.090 -2.840 2.412; F -1.164 -3.585 3.041; C -1.308 -1.295 2.490; O -0.983 -1.458 1.298; C -1.143 -0.178 3.308; C -0.545 1.006 2.877; C -0.429 2.161 3.892; F -1.070 3.238 3.434; F 0.853 2.489 4.066; F -0.938 1.864 5.090; O -0.070 1.292 1.760; H -1.495 -0.232 4.324; C 0.651 0.097 -1.874; O 1.021 0.150 -2.933"}}, {"species": "Ag(hfac)", "name": "(hexafluoroacetylacetonato)silver", "formula": "C5HAgF6O2", "spin": "singlet", "spins_tried": ["singlet", "triplet"], "starts_relaxed": {"by the learned potential": 30, "by DFT, until clearly higher": 5}, "in_PBE0-D3(BJ)": {"bonds_to_the_centre": [{"ligand": "hfac", "count": 1, "binds": "by 2 of its 2 possible donor atoms", "distances_Å": {"Ag–O": [2.201, 2.201]}, "sum_of_those_bonds'_orders": 0.43, "ligand's_intrinsic_charge_e": -0.78}], "angles_degrees": {"O–Ag–O": [90]}, "centre's_charge_e": {"intrinsic": 0.79, "Bader": 0.75}, "dipole_moment_D": 4.75, "highest_filled_level_eV": -7.44, "orbital_gap_eV": 4.45, "zero_point_energy_kJ_per_mol": 174.4, "entropy_at_298_K_J_per_mol_K": 490, "strongest_harmonic_infrared_bands_[cm⁻¹,km/mol]": [[1191, 674], [1233, 418], [1286, 344], [1548, 425], [1709, 413]], "atoms_Å": "Ag 0.000 0.000 0.000; F 0.811 1.097 5.278; C 1.409 0.657 4.170; F 1.887 -0.562 4.426; F 2.444 1.461 3.922; C 0.475 0.608 2.939; O 1.060 0.189 1.920; C -0.845 1.024 3.128; C -1.854 1.063 2.161; C -3.243 1.563 2.616; F -4.158 0.613 2.410; F -3.295 1.901 3.906; F -3.596 2.635 1.904; O -1.836 0.755 0.952; H -1.114 1.347 4.119"}}, {"species": "CO", "name": "carbon monoxide", "formula": "CO", "smiles": "[C-]#[O+]", "spin": "singlet"}], "run_times": ["search over shapes, conformers and spins, with the learned potential OrbMol-v2, 3 runs (2 to 17 atoms): 11 to 141 s each on 4 vCPUs (AMD EPYC, Intel Xeon).", "PBE0-D3(BJ) relaxations and vibrations, in the DFT code, 2 runs (15 to 17 atoms): 1,056 to 1,132 s each on 8 vCPUs (AMD EPYC).", "single points in four functionals, with PBE0's charges and bond orders, in the DFT code, 2 runs (15 to 17 atoms): 285 to 303 s each on 8 vCPUs (AMD EPYC).", "PBE0-D3(BJ) relaxations and vibrations, in the DFT code (2 atoms): 6 s on 4 vCPUs (AMD EPYC).", "single points in four functionals, with PBE0's charges and bond orders, in the DFT code (2 atoms): 9 s on 4 vCPUs (AMD EPYC).", "PBE0 single points without and with spin–orbit coupling, in the DFT code, 2 runs (15 to 17 atoms): 24 to 53 s each on 8 vCPUs (AMD EPYC).", "CCSD(T) in a triple-zeta basis, and MP2 in a quadruple-zeta one, in the DFT code, 2 runs (15 to 17 atoms): 37 to 58 s each on one H200.", "PBE0 single points without and with spin–orbit coupling, in the DFT code (2 atoms): 3 s on 4 vCPUs (AMD EPYC).", "CCSD(T) in a triple-zeta basis, and MP2 in a quadruple-zeta one, in the DFT code (2 atoms): 3 s on 4 vCPUs (AMD EPYC).", "PBE0-D3(BJ) single points of the two unrelaxed fragments, in the DFT code (15 atoms): 40 s on 8 vCPUs (AMD EPYC)."]}